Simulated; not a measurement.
{"formula": "Na6CdGe2", "space_group": "C2/m", "property": "orbital make-up of the electronic states", "method": {"name": "r²SCAN, with Löwdin's projections of the states", "program": "our DFT code", "known_error": "In our tests on 61 crystals, our DFT code and VASP agreed within 0.05 eV on a centre and 1 point on a share nine times in ten, but another choice of orbitals often changes a share by 10 to 60% of itself, and typically moves a centre by 0.1 eV, or by 0.3 for an early metal's d and 0.7 for a metal's p."}, "notes": ["Our DFT code projects the states on free atoms' orbitals, made orthogonal by Löwdin's method, and our own script averages over energy, so counts and shares are approximate.", "A shell's centre is the mean energy of the middle 80% of its filled states, over all its element's atoms, and its marks are the means around their 10% and 90% points. Its count includes its share of the bonds, so a formally empty shell has one too.", "In our tests against measurement (in arXiv:1505.05245 and arXiv:2007.11150), r²SCAN put the d states of Zn and Cd 1.6 to 3.2 eV too high.", "Energies are from the Fermi level, and states are counted down to −17 eV. A shell may have gaps between its marks, so its centre is a mean and needn't be a level. Weight in a distant band can pull a mark far out, and the centre too.", "Densities of states are of both spins, and are converged to about 5%, except beside narrow peaks and in dips. Those at the Fermi level are averaged over about 0.1 eV, so beside a steep edge they take in its tail.", "The rest of the states lies in shells that aren't named, such as most elements' outer s, or in no orbital, as between the atoms. Most metals' empty p shells aren't projected on, so their neighbours' counts and shares take in part of that weight."], "caution": "The crystal's structure or ground state is in some doubt; see the notes after the results.", "structure": {"cell": {"a": 10.034, "b": 5.194, "c": 9.155, "beta": 100.07}, "sites": [["Na", "4i", 0.179, 0, 0.5811], ["Na", "4i", 0.2906, 0, 0.9197], ["Na", "4i", 0.476, 0, 0.2728], ["Cd", "2a", 0, 0, 0], ["Ge", "4i", 0.1601, 0, 0.2525]], "relaxed_in": "r²SCAN", "starting_structure": "a calculated one from the Open Quantum Materials Database"}, "values": {"filled_shells": {"Cd 4d": {"electrons_per_atom": 9.9, "centre_eV": -9.33, "lower_mark_eV": -9.8, "upper_mark_eV": -9.0}, "Ge 4s": {"electrons_per_atom": 1.7, "centre_eV": -7.74, "lower_mark_eV": -9.0, "upper_mark_eV": -5.0}, "Ge 4p": {"electrons_per_atom": 4.0, "centre_eV": -1.42, "lower_mark_eV": -3.2, "upper_mark_eV": -0.6}}, "states_at_the_fermi_level_per_eV_per_atom": 0.031, "mean_states_per_eV_per_atom_in_ranges_from_the_fermi_level": {"−1.5 to 0 eV": 0.44, "−0.3 to 0 eV": 0.094, "0 to 0.3 eV": 0.069, "0 to 1.5 eV": 0.27}, "shares_at_the_fermi_level_percent": {"Ge 4p": 85, "Ge 4s": 2, "Cd 4d": 1, "the rest": 13}, "states_at_the_fermi_level_per_eV_per_atom_of_its_element": {"Cd 4d": 0.002, "Ge 4s": 0.003, "Ge 4p": 0.12}}, "ground_state": {"method": "r²SCAN", "program": "our DFT code", "energy_above_hull_meV_per_atom": 0, "magnetic_order": "none"}, "notes_on_the_results": {"notes": ["Within 1.5 eV of the Fermi level the density of states, per eV and atom and averaged over about 0.1 eV, is highest (0.75) at −1.10 eV. It stays above half of that from −1.68 to −0.58 eV, which reaches beyond those 1.5 eV. Within 1.5 eV of the Fermi level it is lowest (0.021) at +0.05 eV.", "The remaining notes are on the crystal's structure and ground state.", "The ground state's bands, in r²SCAN, touch or overlap only slightly, and that functional can close a real gap."]}, "run_times": {"this_property": ["Our DFT code, r²SCAN single point with density of states (9 atoms, 256 k-points, 1,568-point k-mesh for the density of states): 27 s on 16 vCPUs (AMD EPYC)."]}}